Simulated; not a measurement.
{"fragment": "AlH3(N(CH3)3)", "formula": "AlC3H12N", "covered_by": "acac*, 4 in the cell, or 2.5 a nm²", "abbreviations": {"acac": "acetylacetonate, C5H7O2"}, "face": "Ru(0001)", "about": "Part of a network of reactions for the thermal atomic layer deposition of Ru on itself. The slab was cut from the crystal at rev-vdW-DF2's lattice (a = 2.711, c = 4.276 Å), and is 6.4 Å thick, with its lowest 50% of atoms held. In rev-vdW-DF2's tests of this slab with Cl, CO and an adatom, a finer k-mesh than the energies' moved an energy of adsorption by up to 0.01 eV (0.5%), a wider cell (where the site was the same) by 0.01 eV (0.6%), and more held layers by 0.07 eV (3.3%), where the percentages are of those energies' mean size.", "method": "Plane-wave PAW DFT in our DFT code. rev-vdW-DF2 made the structures and vibrations, from starts that learned potentials proposed, and r²SCAN+rVV10, optB88-vdW and RPBE are single points on those structures. optB88-vdW is close kin to rev-vdW-DF2, so their agreement shows little. RPBE has no dispersion, so it binds large fragments too weakly, to the slab and to each other. A star marks what is adsorbed. Energies are electronic, with no zero-point energy unless they say so. PET-MAD ran with D3 dispersion. The slab is Ru100, with its lowest 50 atoms held, in a cell of 1.59 nm² by 25 Å, with a dipole correction. Its k-mesh is 2×2 shifted for structures and 3×3 shifted for energies, which are extrapolated from a Gaussian smearing of 0.2 eV. Each energy had a search for lower electronic states. rev-vdW-DF2's also tested for a magnet, and the other methods have spin only where it found one. In a bond or a structure the slab's atoms are marked (s) and the layer's (l), and z is from the slab's highest atom under the layer alone. Atoms count as bonded within 1.22 times the sum of their covalent radii plus 0.1 Å, and hollows of different stacking aren't told apart. Wavenumbers are with the slab held still, so by the reduced mass the stretch of a bond to one of its atoms is too low, by up to about half where that atom is much the lighter. The layer is held still too, so the stretch of a heavy atom's bond to one of its light atoms can be several times too low. The layer's copies are spectators, and whatever the equation names is added to them. Every structure has that same count, which stay whole on the slab but are arranged anew, and its energy is taken against the layer alone, as its own search arranged it, which needn't be the lowest way. What is added can squeeze the spectators into the rest of a small cell, which can cost more than on a wide face at this coverage. Only a metal atom that is added, bare or in a complex, may bond to spectators, and not if one of its ligands is their like. Any other bond to one counts as another species, and so as another step. Whether such a layer would form, or last at a process's temperature, isn't tested here.", "the_layer_alone_in_rev-vdW-DF2": {"copies_by_their_bonds": {"C to 1 Ru (×2); O to 1 Ru (×2)": 2, "C to 1 Ru (×3); O to 1 Ru; O to 2 Ru": 1, "C to 1 Ru; H to 1 Ru (×2); O to 1 Ru (×2)": 1}}, "known_errors": ["Against 9 binding energies of H, O and small molecules on Ru, Rh and Ir, derived from measurements, the mean absolute error was 0.33 eV (29% of the mean size) in rev-vdW-DF2, 0.49 (43%) in r²SCAN+rVV10, 0.33 (29%) in optB88-vdW and 0.29 (25%) in RPBE. In rev-vdW-DF2, all of them were too strong. RPBE's error is mostly that of NH₃ and two alkanes, which it binds too weakly or not at all. In rev-vdW-DF2, 7 differences between them of over 0.2 eV (0.61 on average) were 25% off, and 100% had the right sign. So rev-vdW-DF2 missed our pass mark (0.2 eV and 25%, with differences under 50% off and 85% right in sign). Trends between faces are barely tested. No measured case had a halogen, a precursor or a large ligand, or was on Mo or a compound.", "In all 26 whole reactions that were checked against tabulated enthalpies (of metal halides, carbonyls and RuO₄), all four methods put the way from the gaseous precursor to the film too far uphill, by a mean 1.6 to 1.9 eV a molecule (47% to 57% of the mean size). Their spread doesn't show this error, and how it's shared among the steps is unknown.", "That check is of clean faces. Among spectators only two values were checked, water's binding among O on Ru and CO's barrier to burning among O on Rh (with 0.44 of a layer, against the measured 0.5), and the mean absolute error was 0.18 eV (20% of the mean size) in rev-vdW-DF2, 0.33 (37%) in r²SCAN+rVV10, 0.18 (21%) in optB88-vdW and 0.27 (30%) in RPBE. These are too few for a pass.", "A lower arrangement may exist. A fragment that is no step's reactant has seldom had such a start.", "Of 161 random states and tops on covered faces, a search twice as long from another seed found one lower by over 0.1 eV for 29 (18%), by 1.12 eV at most, and only a higher one for 25. It found one for 1 of the 2 that had none.", "In 14 random cases with no spin in the narrower cells, VASP's r²SCAN+rVV10 gave the saddles' heights over their two ends within 0.008 eV of this program's on average (1.0% of their mean size), and 0.04 eV at worst."], "search": "The learned potential PET-MAD relaxed 56 starts, and then 32 changes to the lowest. The starts brought the free molecule down onto the layer or into a hole in it, or took its poses from the clean face, so a lower form may lie behind a barrier. Some were set aside, as it broke up (5 starts); a spectator rose out of contact with the slab (1 start). Another learned potential relaxed the lowest again. DFT relaxed 4 of the proposed structures.", "reaction": "AlH3(N(CH3)3)(g) → AlH3(N(CH3)3)*", "its_energy_eV": {"covered": {"rev-vdW-DF2": -3.25, "r²SCAN+rVV10": -3.68, "optB88-vdW": -3.28, "RPBE": -1.6, "range": "2.08 eV, 70% of their mean size (0.43 eV without RPBE)", "signs": "agree"}, "clean": {"rev-vdW-DF2": -4.16, "r²SCAN+rVV10": -4.76, "optB88-vdW": -3.97, "RPBE": -3.03}}, "rise_from_the_clean_face_eV": {"rev-vdW-DF2": 0.92, "r²SCAN+rVV10": 1.08, "optB88-vdW": 0.68, "RPBE": 1.43, "range": "0.75 eV, 73% of their mean size (0.40 eV without RPBE)", "signs": "agree"}, "entrance": "PET-MAD pressed the molecule through the layer onto the slab and lifted it off in several ways, and DFT relaxed only the highest point of the lowest one or two, with the height of its centre held and springs that keep its bonds from stretching far, which can raise it. A point whose layer then moved by over 0.8 Å is passed over, so the easiest way in may be lower. It lay 6.1 Å from the slab, and at -0.06 eV against the free molecule in rev-vdW-DF2. So no clear barrier over the gas was seen, but the potential may hide one further in. The layer moved by up to 0.7 Å in that relaxation, so a point further in may lie higher.", "in_rev-vdW-DF2": {"bonded": "Al to 3 Ru; H to 1 Ru (×3)", "bonded_on_the_clean_face": "Al to 3 Ru; H to 1 Ru (×3)", "bonds_to_the_slab_Å": {"Al1–Ru(s)": [2.42, 2.46, 2.54], "H15–Ru(s)": [1.74], "H16–Ru(s)": [1.7], "H17–Ru(s)": [1.71]}, "own_bonds_Å": {"Al1–N6": 2.04, "C2–N6": 1.49, "N6–C7": 1.49, "N6–C11": 1.49, "Al1–H15": 1.77, "Al1–H16": 1.81, "Al1–H17": 1.8}, "bader_charge_e": 0.77, "bader_charges_e": {"Al1": 2.19, "C2": 0.29, "N6": -1.14, "C7": 0.27, "C11": 0.26}, "work_function_eV": {"the_layer_alone": 3.63, "with_it": 2.77}, "wavenumbers_cm-1": "59 90 93 155 159 179 254 266 290 307 332 394 399 418 426 438 454 527 806 971 985 999 1042 1057 1085 1094 1179 1224 1224 1229 1393 1398 1424 1431 1433 1436 1452 1457 1463 1512 1662 1704 2918 2922 2932 3007 3013 3019 3040 3047 3055", "to_the_nearest_spectators_Å": ["H15–H(l) 1.90", "H17–H(l) 2.16", "H14–C(l) 2.75"], "structure_Å": "Al1 0.00 0.00 1.75; C2 -0.52 1.10 4.41; H3 0.20 1.89 4.16; H4 -1.51 1.38 4.02; H5 -0.57 0.97 5.50; N6 -0.09 -0.18 3.78; C7 1.26 -0.55 4.27; H8 1.58 -1.49 3.79; H9 1.97 0.24 4.00; H10 1.24 -0.67 5.37; C11 -1.05 -1.26 4.16; H12 -1.04 -1.38 5.26; H13 -0.75 -2.19 3.66; H14 -2.06 -0.99 3.82; H15 0.25 1.75 1.65; H16 -1.64 -0.74 1.55; H17 1.61 -0.78 1.58; Ru(s) -1.41 -0.61 -0.13; Ru(s) 1.48 -0.62 -0.12; Ru(s) 0.05 1.76 -0.08; H(l) -0.47 3.28 2.50; H(l) 3.59 -0.33 2.32; C(l) -4.30 0.17 2.71"}, "notes": ["Some of the clean face's values are from a cell of another width."], "doubts": ["Some of these results are doubtful; see the notes after them."], "notes_on_the_results": {"doubts": ["On PET-MAD 41 of 112 starts of AlH3(N(CH3)3)* on the clean face broke up, so it may split as it lands. Its state is only the lowest that stayed whole."]}, "run_times": ["a search for a fragment's layers with the learned potential PET-MAD (226 atoms): 8,138 s on 16 vCPUs (AMD EPYC).", "anneals by molecular dynamics, and relaxations with a learned potential, and not DFT (156 atoms): 108 s on one shared H100.", "relaxations with a learned potential, and not DFT, 2 runs (156 to 173 atoms): 2 to 3 s each on one shared H100.", "rev-vdW-DF2 relaxation of a slab in our DFT code, 8 runs (156 to 173 atoms): 301 to 1,219 s each on 16 vCPUs (AMD EPYC, Intel Xeon).", "a run of our DFT code that needed more memory, 3 runs (156 to 173 atoms): 307 to 429 s each on 16 vCPUs (AMD EPYC).", "rev-vdW-DF2 single point on a slab in our DFT code, with a search for lower electronic states, 3 runs (156 to 173 atoms): 546 to 672 s each on 32 vCPUs (AMD EPYC).", "a search for a fragment's poses with the learned potential PET-MAD (117 atoms): 1,954 s on 16 vCPUs (Intel Xeon).", "a search for a fragment's poses among spectators with the learned potential PET-MAD (173 atoms): 2,296 s on 16 vCPUs (AMD EPYC).", "rev-vdW-DF2 single point on a slab in our DFT code, with a search for lower electronic states, 4 runs (156 to 173 atoms): 96 to 1,074 s each on 16 vCPUs (AMD EPYC, Intel Xeon).", "r²SCAN+rVV10 single point on a slab in our DFT code, with a search for lower electronic states, 4 runs (156 to 173 atoms): 529 to 685 s each on 16 vCPUs (AMD EPYC, Intel Xeon).", "optB88-vdW single point on a slab in our DFT code, with a search for lower electronic states, 4 runs (156 to 173 atoms): 151 to 530 s each on 16 vCPUs (AMD EPYC, Intel Xeon).", "RPBE single point on a slab in our DFT code, with a search for lower electronic states, 4 runs (156 to 173 atoms): 143 to 293 s each on 16 vCPUs (AMD EPYC, Intel Xeon).", "rev-vdW-DF2 force constants of an adsorbate by finite differences in our DFT code, 3 runs (173 atoms): 1,305 to 1,835 s each on 16 vCPUs (AMD EPYC, Intel Xeon).", "rev-vdW-DF2 relaxation with a molecule's height held in our DFT code, with the learned potential PET-MAD choosing the steps, 2 runs (173 atoms): 499 to 516 s each on 16 vCPUs (AMD EPYC, Intel Xeon)."]}